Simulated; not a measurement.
{"formula": "Cs2OsBr2F4", "space_group": "Fmmm", "property": "magnetic ground state among collinear orders", "method": {"name": "r²SCAN+rVV10", "program": "dft", "known_error": "On insulators without a U in our tests, it told rightly whether a magnet has a net moment or is an antiferromagnet in 124 of 135, missed measured ordered moments by 0.4 μB on average, and gave an order to 9 of 22 that really have none. Its competing phases and elements may have used any of our builds. Put on one zero, their energies agreed within 0.13 meV per atom in nine of ten, but about one magnetic run in fifty ended in another state."}, "notes": ["The moments are spins alone, and a site's is that within a sphere whose radius is about 0.4 of its atom's shortest bond. That holds only a third to three quarters of a 4d or 5d ion's spin.", "A label such as F2 counts that element's sites, in the structure's order.", "The values with spin–orbit coupling rest on a further run, with no atom moved and the spins started along c. All the others leave it out.", "Without a U, the gap in r²SCAN+rVV10 of a compound with moments on an open d shell can be several times too narrow.", "The magnetic orders were compared without spin–orbit coupling, which is strong on Os, and can change which is lowest."], "caution": "Some of these results are doubtful; see the notes after them.", "structure": {"cell": {"a": 8.435, "b": 9.692, "c": 10.442}, "sites": [["Cs", "8f", 0.25, 0.25, 0.25], ["Os", "4a", 0, 0, 0], ["Br", "8g", 0.2949, 0, 0], ["F", "8h", 0, 0.1974, 0], ["F", "8i", 0, 0, 0.1901]], "relaxed_in": "r²SCAN+rVV10", "starting_structure": "a calculated one from the Alexandria database"}, "values": {"magnetic_order": "antiferromagnetic", "kind_of_order_is_decided_in_this_method": true, "net_moment_μB_per_formula_unit": 0.0, "site_moments_μB": {"Os": [0.97, -0.97], "F2": [0.03, -0.03], "F1": [0.11, -0.11]}, "with_spin_orbit": {"sizes_of_spin_moments_μB": {"Os": 0.91}}, "without_it_on_the_same_k_points": {"sizes_of_spin_moments_μB": {"Os": 0.97}}, "list_of_orders_from_another_structure_or_filling": [{"order": "spins opposed in half of the Os–Os pairs at 6.54 Å and half at 7.10 Å", "energy_meV_per_magnetic_atom": -114}, {"order": "spins opposed in half of the Os–Os pairs at 6.54 Å and 3/4 at 7.10 Å", "energy_meV_per_magnetic_atom": -114}, {"order": "the ground state's order (spins opposed in half of the Os–Os pairs at 6.54 Å and all at 7.10 Å)", "energy_meV_per_magnetic_atom": -75}, {"order": "parallel spins", "energy_meV_per_magnetic_atom": 0}, {"order": "spins opposed in all of the Os–Os pairs at 6.54 Å and none at 7.10 Å", "energy_meV_per_magnetic_atom": 27}]}, "ground_state": {"method": "r²SCAN+rVV10", "program": "dft", "energy_above_hull_meV_per_atom": 27}, "notes_on_the_results": {"notes": ["By their coarse meshes of k-points, the list's energies can be several meV off.", "The crystal's relaxation began in space group I4/mmm with 9 atoms in the primitive cell, and didn't keep that symmetry.", "Spins are opposed in all of the Os–Os pairs at 6.42 Å and in none at 6.71 Å. The spins form alternating (010) layers, 4.8 Å apart. In the usual tetragonal axes of the undistorted crystal, they are (110) layers. With its spins parallel, the net moment is 2.00 μB per formula unit, which counts the spin outside the spheres too.", "This is the lowest state found from eight collinear starts. The list's distances and energies, per Os, are from rougher runs with fewer k-points, on the structure to which parallel spins first relaxed. With the two compared states relaxed and with the full k-points, this state lies 3.0 meV per Os below parallel spins. The order that is lowest in the list ends 10.4 meV per Os above this one. The list leaves out the state without moments, which lies at +716. In the list, the states at 0 and +27 are metals.", "Parallel spins gain 138 meV per Os on leaving the crystal's symmetry, under which the electrons share a degenerate level's orbitals equally. That comes from filling some of those orbitals rather than others, together with the distortion, and mostly from the filling if the atoms hardly move. The comparison of the orders allows for it.", "The list is from before parallel spins gained 138 meV per Os, so its differences hold much of that gain, and aren't couplings of the spins.", "By the formula's charges, its Os has four 5d electrons, and in an octahedron spin–orbit coupling usually leaves such an ion with no moment (J = 0). So the real crystal may well have no moments on Os, and no order of them. In our tests K₂OsBr₆ and Ba₂YIrO₆ kept their moments even with the coupling, though both are really non-magnetic (Warzanowski et al., doi:10.1103/PhysRevB.108.125120, 2023; and Hammerath et al., arXiv:1707.06027, 2017)."]}}